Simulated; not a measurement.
{"fragment": "CH2OH", "formula": "CH3O", "covered_by": "(MeCp)*, 3 in the cell, or 1.9 a nm²", "abbreviations": {"MeCp": "methylcyclopentadienyl, C6H7"}, "face": "Rh(111)", "about": "Part of a network of reactions for the thermal atomic layer deposition of Rh on itself. The slab was cut from the crystal at rev-vdW-DF2's lattice (a = 3.811 Å), and is 6.6 Å thick, with its lowest 50% of atoms held. In rev-vdW-DF2's tests of this slab with Cl, CO and an adatom, a finer k-mesh than the energies' moved an energy of adsorption by up to 0.01 eV (0.6%), a wider cell (where the site was the same) by 0.04 eV (2.1%), and more held layers by 0.06 eV (3.0%), where the percentages are of those energies' mean size. The clean slab has no moment in rev-vdW-DF2, but r²SCAN+rVV10 has a magnetic state that is 3 meV an atom lower, which isn't used.", "method": "Plane-wave PAW DFT in our DFT code. rev-vdW-DF2 made the structures and vibrations, from starts that learned potentials proposed, and r²SCAN+rVV10, optB88-vdW and RPBE are single points on those structures. optB88-vdW is close kin to rev-vdW-DF2, so their agreement shows little. RPBE has no dispersion, so it binds large fragments too weakly, to the slab and to each other. A star marks what is adsorbed. Energies are electronic, with no zero-point energy unless they say so. PET-MAD ran with D3 dispersion. The slab is Rh100, with its lowest 50 atoms held, in a cell of 1.57 nm² by 25 Å, with a dipole correction. Its k-mesh is 2×2 shifted for structures and 3×3 for energies, which are extrapolated from a Gaussian smearing of 0.2 eV. Each energy had a search for lower electronic states. rev-vdW-DF2's also tested for a magnet, and the other methods have spin only where it found one. In a bond or a structure the slab's atoms are marked (s) and the layer's (l), and z is from the slab's highest atom under the layer alone. Atoms count as bonded within 1.22 times the sum of their covalent radii plus 0.1 Å, and hollows of different stacking aren't told apart. Wavenumbers are with the slab held still, so by the reduced mass the stretch of a bond to one of its atoms is too low, by up to about half where that atom is much the lighter. The layer is held still too, so the stretch of a heavy atom's bond to one of its light atoms can be several times too low. The layer's copies are spectators, and whatever the equation names is added to them. Every structure has that same count, which stay whole on the slab but are arranged anew, and its energy is taken against the layer alone, as its own search arranged it, which needn't be the lowest way. What is added can squeeze the spectators into the rest of a small cell, which can cost more than on a wide face at this coverage. Only a metal atom that is added, bare or in a complex, may bond to spectators, and not if one of its ligands is their like. Any other bond to one counts as another species, and so as another step. Whether such a layer would form, or last at a process's temperature, isn't tested here.", "the_layer_alone_in_rev-vdW-DF2": {"copies_by_their_bonds": {"C to 1 Rh (×5)": 3}}, "known_errors": ["Against 9 binding energies of H, O and small molecules on Ru, Rh and Ir, derived from measurements, the mean absolute error was 0.33 eV (29% of the mean size) in rev-vdW-DF2, 0.49 (43%) in r²SCAN+rVV10, 0.33 (29%) in optB88-vdW and 0.29 (25%) in RPBE. In rev-vdW-DF2, all of them were too strong. RPBE's error is mostly that of NH₃ and two alkanes, which it binds too weakly or not at all. In rev-vdW-DF2, 7 differences between them of over 0.2 eV (0.61 on average) were 25% off, and 100% had the right sign. So rev-vdW-DF2 missed our pass mark (0.2 eV and 25%, with differences under 50% off and 85% right in sign). Trends between faces are barely tested. No measured case had a halogen, a precursor or a large ligand, or was on Mo or a compound.", "That check is of clean faces. Among spectators only two values were checked, water's binding among O on Ru and CO's barrier to burning among O on Rh (with 0.44 of a layer, against the measured 0.5), and the mean absolute error was 0.18 eV (20% of the mean size) in rev-vdW-DF2, 0.33 (37%) in r²SCAN+rVV10, 0.18 (21%) in optB88-vdW and 0.27 (30%) in RPBE. These are too few for a pass.", "A lower arrangement may exist. A fragment that is no step's reactant has seldom had such a start.", "Of 161 random states and tops on covered faces, a search twice as long from another seed found one lower by over 0.1 eV for 29 (18%), by 1.12 eV at most, and only a higher one for 25. It found one for 1 of the 2 that had none.", "In 14 random cases with no spin in the narrower cells, VASP's r²SCAN+rVV10 gave the saddles' heights over their two ends within 0.008 eV of this program's on average (1.0% of their mean size), and 0.04 eV at worst."], "search": "The learned potential PET-MAD relaxed 73 starts, and then 32 changes to the lowest. Some were set aside, as it bonded to a spectator (8 starts); a spectator broke up (5 starts). Another learned potential relaxed the lowest again. DFT relaxed 4 of the proposed structures.", "reaction": "CH4(g) + H2O(g) → CH2OH* + 1.5 H2(g)", "its_energy_eV": {"covered": {"rev-vdW-DF2": 1.04, "r²SCAN+rVV10": 1.03, "optB88-vdW": 0.96, "RPBE": 1.96, "range": "1.00 eV, 80% of their mean size (0.08 eV without RPBE)", "signs": "agree"}, "clean": {"rev-vdW-DF2": 0.9, "r²SCAN+rVV10": 0.87, "optB88-vdW": 0.87, "RPBE": 1.75}}, "rise_from_the_clean_face_eV": {"rev-vdW-DF2": 0.13, "r²SCAN+rVV10": 0.16, "optB88-vdW": 0.09, "RPBE": 0.22, "range": "0.13 eV, 87% of their mean size (0.07 eV without RPBE)", "signs": "agree"}, "in_rev-vdW-DF2": {"bonded": "C to 1 Rh; O to 1 Rh", "bonded_on_the_clean_face": "C to 1 Rh; O to 1 Rh", "bonds_to_the_slab_Å": {"C1–Rh(s)": [2.06], "O4–Rh(s)": [2.35]}, "own_bonds_Å": {"C1–H2": 1.1, "C1–H3": 1.1, "C1–O4": 1.46, "O4–H5": 0.99}, "bader_charge_e": -0.16, "bader_charges_e": {"C1": 0.29, "H2": 0.01, "H3": 0.01, "O4": -1.01, "H5": 0.54}, "work_function_eV": {"the_layer_alone": 3.85, "with_it": 3.8}, "wavenumbers_cm-1": "103 117 140 261 493 517 638 833 1047 1114 1283 1388 2908 2988 3429", "to_the_nearest_spectators_Å": ["H3–H(l) 2.51", "H5–H(l) 2.58", "O4–H(l) 2.91"], "structure_Å": "C1 0.00 0.00 1.91; H2 0.97 0.30 2.34; H3 -0.43 -0.86 2.46; O4 -0.87 1.16 2.08; H5 -1.80 0.82 2.02; Rh(s) 0.22 -0.51 -0.07; Rh(s) -1.12 1.79 -0.17; H(l) 1.54 -2.43 2.44; H(l) -4.36 0.72 2.33; H(l) -0.12 3.94 2.45"}, "notes": ["Some of the clean face's values are from a cell of another width."], "run_times": ["a search for a fragment's layers with the learned potential PET-MAD (191 atoms): 3,828 s on 16 vCPUs (AMD EPYC).", "anneals by molecular dynamics, and relaxations with a learned potential, and not DFT (139 atoms): 109 s on one shared H100.", "relaxations with a learned potential, and not DFT, 2 runs (139 to 144 atoms): 2 s each on one shared H100.", "rev-vdW-DF2 relaxation of a slab in our DFT code, 8 runs (139 to 144 atoms): 209 to 433 s each on 16 vCPUs (AMD EPYC, Intel Xeon).", "a run of our DFT code that needed more memory (139 atoms): 1,418 s on 16 vCPUs (AMD EPYC).", "rev-vdW-DF2 single point on a slab in our DFT code, with a search for lower electronic states (139 atoms): 635 s on 32 vCPUs (AMD EPYC).", "a search for a fragment's poses with the learned potential PET-MAD (105 atoms): 255 s on 16 vCPUs (Intel Xeon).", "a search for a fragment's poses among spectators with the learned potential PET-MAD (144 atoms): 733 s on 16 vCPUs (AMD EPYC).", "rev-vdW-DF2 single point on a slab in our DFT code, with a search for lower electronic states, 4 runs (139 to 144 atoms): 92 to 1,788 s each on 16 vCPUs (AMD EPYC, Intel Xeon).", "r²SCAN+rVV10 single point on a slab in our DFT code, with a search for lower electronic states, 2 runs (139 to 144 atoms): 402 to 1,041 s each on 16 vCPUs (AMD EPYC, Intel Xeon).", "optB88-vdW single point on a slab in our DFT code, with a search for lower electronic states, 2 runs (139 to 144 atoms): 268 to 456 s each on 16 vCPUs (Intel Xeon).", "RPBE single point on a slab in our DFT code, with a search for lower electronic states, 2 runs (139 to 144 atoms): 117 to 134 s each on 16 vCPUs (AMD EPYC, Intel Xeon).", "rev-vdW-DF2 force constants of an adsorbate by finite differences in our DFT code (144 atoms): 1,142 s on 16 vCPUs (AMD EPYC)."]}